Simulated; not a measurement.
{"formula": "MgCo", "space_group": "Fd-3m", "property": "magnetic moments under pressure", "method": {"name": "r²SCAN, from cells of slightly less and more volume with the shape and atoms relaxed, at 0 K", "program": "dft", "known_error": "In our tests of r²SCAN on three strongly magnetic metals, the net moment's fall with pressure was within 12% of the measured one in two of them, but three times too small in YFe₂, and in 29 crystals whose d ln m/d ln V was 1 or more, another meta-GGA found no magnetic order in half, and typically differed by a factor of two in the rest."}, "notes": ["The remaining notes are on the crystal's structure and ground state.", "r²SCAN puts the magnetic metals Cr, Fe and Co too low in energy beside many of their compounds, so one that has been made can seem unstable, most of all where that element is among its competing phases.", "r²SCAN can give a metal moments that are too large, or that the real one lacks, and can choose the wrong order."], "caution": "Some of these results are doubtful; see the notes after them.", "values": {"log_moment_slope_with_log_volume": null, "hydrostatic_bulk_modulus_GPa": null}, "structure": {"origin_choice": 2, "cell": {"a": 11.351}, "sites": [["Mg", "48f", 0.4256, 0.125, 0.125], ["Co", "16c", 0, 0, 0], ["Co", "32e", 0.2016, 0.2016, 0.2016]], "relaxed_in": "r²SCAN", "starting_structure": "a calculated one from the Materials Project"}, "ground_state": {"method": "r²SCAN", "program": "dft", "energy_above_hull_meV_per_atom": 42, "magnetic_order": "ferromagnetic"}, "notes_on_the_results": {"notes": ["Under pressure the stress doesn't follow the strain smoothly, as happens near a transition, so the numbers that follow may be far off, and don't count as results. With 2% less and more volume (steps of 0.02 in ln V), and the shape and atoms relaxed, in the same magnetic order, the pressure changes by +1.48 and −0.14 GPa, which is a bulk modulus of 40.5 GPa. The integral of the spin density's size, which is 1.05 μB per atom, changes by −1.72% when squeezed and by +0.59% when stretched. Those make no single slope, as where the spin state changes. The squeezed side alone gives a d ln m/d ln V of 0.86 and the stretched side 0.30, and neither counts as a result.", "Its elastic constants didn't settle whether the structure is mechanically stable, and these results are for it with its symmetry kept."]}, "run_times": {"this_property": ["r²SCAN relaxation in a fixed cell, 3 runs (24 atoms, 6×6×6 k-mesh, spin-polarised): from 34 s (3 steps) to 88 s (7 steps) on 16 vCPUs (AMD EPYC), summing to 3.0 min."]}}